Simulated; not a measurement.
{"formula": "NaAgPb2I6", "space_group": "R3", "property": "electric field gradients and quadrupole couplings", "method": {"name": "r²SCAN+rVV10", "program": "dft", "known_error": "In our tests on 74 crystals, 83 quadrupole couplings of various elements lay typically 10% from the measured ones, and within 25% four times in five, though small ones can be far off."}, "notes": ["The gradients are for atoms at rest. Vzz is the tensor's principal value of largest size. A coupling is the size of eQVzz/h, for the isotope's tabulated quadrupole moment Q (Stone, IAEA, INDC(NDS)-0833, 2021). A site's number counts its element's sites in the structure's order.", "Spin–orbit coupling is left out, which can move the gradients at and beside Pb and I. In our tests it moved some heavy elements' by next to nothing, and Bi's in Bi₂Se₃ by over half.", "We haven't compared a gradient at Pb1 and Pb2 with measurement, so the known error doesn't cover it.", "The remaining notes are on the crystal's structure and ground state.", "r²SCAN+rVV10 puts Cu's and Ag's filled d levels too high, so such a compound's gap is typically 1 to 2 eV too narrow, and can close.", "With spin–orbit coupling a gap in r²SCAN+rVV10 is usually too narrow, so it needn't be nearer the real one than the gap without."], "caution": "Some of these results are doubtful; see the notes after them.", "structure": {"cell": {"a": 7.849, "c": 21.701}, "sites": [["Na", "3a", 0, 0, 0], ["Ag", "3a", 0, 0, 0.5017], ["Pb", "3a", 0, 0, 0.1831], ["Pb", "3a", 0, 0, 0.6846], ["I", "9b", -0.0028, 0.3558, 0.7571], ["I", "9b", 0.0175, 0.6961, 0.5875]], "relaxed_in": "r²SCAN+rVV10", "starting_structure": "a calculated one from the Alexandria database"}, "values": {"sites": {"Na": {"Vzz_1e21_V_per_m2": 0.02, "asymmetry": 0.0, "isotope": "23Na", "quadrupole_coupling_size_MHz": 0.051, "highest_NQR_line_MHz": 0.026}, "Ag": {"Vzz_1e21_V_per_m2": -0.032, "asymmetry": 0.0}, "Pb1": {"Vzz_1e21_V_per_m2": 2.07, "asymmetry": 0.0}, "Pb2": {"Vzz_1e21_V_per_m2": 2.03, "asymmetry": 0.0}, "I1": {"Vzz_1e21_V_per_m2": -21.7, "asymmetry": 0.86, "Vzz_axis": "at 82° to its shortest bond (to Ag)", "isotope": "127I", "quadrupole_coupling_size_MHz": 361, "highest_NQR_line_MHz": 97.8}, "I2": {"Vzz_1e21_V_per_m2": 20.1, "asymmetry": 0.61, "Vzz_axis": "at 80° to its shortest bond (to Ag)", "isotope": "127I", "quadrupole_coupling_size_MHz": 334, "highest_NQR_line_MHz": 94.3}}}, "ground_state": {"method": "r²SCAN+rVV10", "program": "dft", "energy_above_hull_meV_per_atom": 36, "magnetic_order": "none"}, "notes_on_the_results": {"notes": ["By Löwdin's projections, I1's p orbital along the axis of Vzz holds 1.91 electrons, and the two across it 1.74 each on average; I2's p orbital along the axis of Vzz holds 1.67 electrons, and the two across it 1.86 each on average. These counts move charge from anions to cations, so they compare only between sites with like neighbours, and to about 0.03 electron. In our tests an imbalance of under 0.2 electron followed the gradient poorly.", "Where the asymmetry is near 1, Vzz's sign and axis say little."]}, "run_times": {"this_property": ["r²SCAN+rVV10 single point with electric field gradients (10 atoms, 100 k-points): 86 s on 4 vCPUs (Intel Xeon).", "r²SCAN+rVV10 single point (10 atoms, 100 k-points): 1.8 min on 4 vCPUs (Intel Xeon).", "Together these used 13 vCPU-minutes."]}}